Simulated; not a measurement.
{"what": "the O 1s and W 4f XPS lines at a defect", "defect": "interstitial O", "place": "3.5 Å inside the electrode from interface 1", "stack": "monoclinic HfO₂(010) between W(110) electrodes with 5.6 more O per nm²", "series": ["XPS lines: Interstitial O, in a stack of monoclinic HfO₂(010) between W(110) electrodes with 5.6 more O per nm², by its depth", "XPS lines: Interstitial O inside the electrode, for monoclinic HfO₂ between electrodes, by the electrode"], "model": "The clean cell has 255 atoms and an area of 107 Å², with sides of 10.6 and 10.2 Å. It repeats the electrode and the oxide with no vacuum, so it's a shorted capacitor with two interfaces, whose outer planes of metal are 21.5 Å apart. The electrode is 5 atomic planes of bcc W(110). It's strained by +1.9% and −1.6% in the plane, to fit the oxide, which has r²SCAN's lattice. The oxide has 6 O atoms beyond its formula for each interface. From interface 1 to 2, its planes of 8 cations have 14, 16, 16, 16, 16, 16, 16 and 14 O atoms before, between and after them. The learned potential PET-MAD annealed its faces from 2200 K, with springs that kept the electrode whole and the layers from mixing. r²SCAN took the lowest of 3 such stacks, tried 28 local disturbances on it (none of the last round lowered it by over 0.06 eV), and relaxed its atoms and period. It is one model, and a real interface has many structures.", "method": "XPS binding energies by ΔSCF in VASP 6.6.1, with plane waves to 420 eV and PAW potentials, in the meta-GGA r²SCAN, the meta-GGA LAK and the GGA PBEsol, each self-consistent. A binding energy is the total energy with one core electron taken from one atom, less the ground state's, with the atoms held. The valence electrons relax about the hole. The hole is spherical and has no spin, and the other core electrons are frozen, so there are no multiplets, spin–orbit splittings, satellites or widths. The structures were relaxed beforehand in our DFT code's r²SCAN. The runs have the one k-point (¼, ¼, 0), 0.2 eV of Gaussian smearing and no spin. The electron goes to the Fermi level, so the cell stays neutral. The hole's periodic images are removed by this study's own model of a Gaussian charge between grounded plates, with the oxide's calculated optical permittivity. The metal's electrons screen the hole, partly on its own atom, whose gain is counted in the bands within about 1 eV of the Fermi level. Holes are made only in the metal and within about 5.5 Å of it, since in so small a cell a further one and its images can pull the oxide's conduction band down to the Fermi level. The defect has the lowest form that a search found near its site, from starts that were built by rule or proposed by learned potentials. It's named as it was built, and its bonds show what it became. Only a few of the added and near atoms have a hole. Most near ones were picked for a bond to an added atom or for the largest change of their potential in our DFT code, so they aren't typical. The Fermi level sets its charge. Its own images are removed by that model too, with the static permittivity and a charge that is fitted to the far atoms' levels. The PAW files are Hf_sv_GW, O and W_sv_GW. Where mixing didn't settle, a run went on by direct minimisation, and any error from FEXCP is that first try's.", "known_errors": "Against measurements, this study's HSE06 values (r²SCAN's at metals) were off on average by 0.32 eV (28.4%) in 55 shifts of atoms at interfaces or defects (with the right sign in 50 of the 51 of 0.3 eV or more), 0.33 eV (12.1%) in 16 shifts between layers (with the right sign in 16 of the 16 of 0.3 eV or more) and 0.42 eV (42% of a typical shift of 1 eV) in 38 lines counted from another element's or from a metal's Fermi level. Our marks are 25% with nine right signs in ten for each of the first two groups, and 0.5 eV for the third. By those, the first misses. Without GeO₂'s values, whose miss led us to change Ge's PAW file, the first group was 0.29 eV (26.6%) off, and the first misses. 49 more measured values have no calculated one. A measured peak's assignment to a bonding is itself often inferred, and some were measured on another shell, as Ga's and Ge's 3d. Of the shifts in the first two groups, O's 12 were 0.50 eV (32.1%) off; W's 3 were 0.08 eV (22%) off, too small. As a test of the frozen core, HSE06's shifts between gas molecules were set against all-electron ΔSCF in PySCF: O 1s was, on average over 15 shifts, 0.02 eV (1%) off; W 4f was, in one shift, 0.20 eV (5%) too large. The oxide's binding energies include this model's interface dipole, and are probably too high: against 18 measurements, such stacks' barriers for electrons in our DFT code's HSE06 were 0.8 eV off on average (25%) with oxidised interfaces and 1.3 eV (42%) with stoichiometric ones, mostly too low. In r²SCAN, in two stacks on Ru, a 4 × 4 mesh of k-points lowered the metal's line by 0.12 to 0.13 eV, which can be most of a metal atom's shift, and six of the oxide's by up to 0.06 eV (6% of a shift of 1 eV). In four stacks, twice the area moved eight of the oxide's lines by −0.07 to +0.12 eV. It raised most those whose hole draws part of an electron into the oxide, as happens where the barrier is low. ", "conventions": "A shift is positive where the binding energy is higher, and counts from a layer's mean line in the clean stack: O 1s from that of the monoclinic HfO₂(010) and W 4f from that of the electrode. A mean line is that of the layer's regular inner atoms, with their mean initial state and the mean screening of up to three of them. In the oxide they are those 3 to 5.5 Å from the metal, which screens them more than it would a thick film, and so unevenly that this zero is uncertain by a few tenths of an eV. A shift's initial-state part is that of the core's Kohn–Sham level in the ground state, and its final-state part is the rest, which comes from how the hole is screened. Each binding energy is calculated as a difference from the same line in a gas, and put on an absolute scale by the measured O 1s at 539.9 eV in H₂O (as given in Huang, J. Chem. Theory Comput., 20, 7990, 2024) and W 4f₇/₂ at 37.92 eV in W(CO)₆ (as given in Chen, Lawrence Berkeley Laboratory preprint LBL-11443, 1980). A shift uses no measured value. Bader charges are our DFT code's, in r²SCAN, without the hole. Atoms keep their numbers in the clean stack. A depth counts from the plane that divides two layers, which an interface's own atoms can lie on either side of. Added atoms follow the last. A change is an atom's binding energy with the defect, less its own in the clean stack. Places in Å count from the defect's centre, with z across the layers.", "mean_lines_of_the_clean_stack": [{"line": "W 4f", "layer": "electrode", "inner_atoms": 15, "of_which_a_hole_counts_in_the_mean": 1, "shift_eV": "the zero", "W 4f₇/₂ binding energy from the Fermi level, eV": {"r²SCAN": 31.09, "LAK": 31.16, "PBEsol": 31.14}, "standard_deviation_of_their_initial_state_shifts_in_PBEsol_eV": 0.03}, {"line": "O 1s", "layer": "monoclinic HfO₂(010)", "inner_atoms": 32, "of_which_a_hole_counts_in_the_mean": 3, "shift_eV": "the zero", "O 1s binding energy from the Fermi level, eV": {"r²SCAN": 531.06, "LAK": 531.03, "PBEsol": 531.15}, "standard_deviation_of_their_initial_state_shifts_in_PBEsol_eV": 0.31, "part of the line that is screening by the other layers, in the continuum model, eV": -0.27}], "the_same_atoms_in_the_clean_stack": [{"atom": "W42", "place": "4.4 Å into the electrode from the electrode's outer plane at interface 1", "bonds_angstrom": {"W33": 2.691, "W60": 2.697, "W43": 2.704, "W30": 2.743, "W46": 2.771, "W37": 2.774, "W16": 2.799, "W38": 2.811, "W55": 3.151, "W25": 3.155, "W51": 3.171, "W31": 3.173, "W45": 3.182, "W21": 3.193}, "bader_charge": 0.02, "W 4f shift, eV": {"r²SCAN": -0.01, "LAK": 0.0, "PBEsol": -0.01}, "parts_of_PBEsol's_shift_eV": {"initial_state": 0.01, "final_state": -0.02}, "W 4f₇/₂ binding energy from the Fermi level, eV": {"r²SCAN": 31.09, "LAK": 31.15, "PBEsol": 31.13}}, {"atom": "W31", "place": "4.4 Å into the electrode from the electrode's outer plane at interface 1", "bonds_angstrom": {"W37": 2.694, "W32": 2.703, "W16": 2.731, "W49": 2.748, "W19": 2.769, "W43": 2.785, "W34": 2.794, "W46": 2.804, "W17": 3.145, "W48": 3.146, "W47": 3.169, "W42": 3.173, "W35": 3.178, "W18": 3.199}, "bader_charge": 0.02, "W 4f shift, eV": {"r²SCAN": 0.04, "LAK": 0.04, "PBEsol": 0.03}, "parts_of_PBEsol's_shift_eV": {"initial_state": 0.04, "final_state": -0.01}, "W 4f₇/₂ binding energy from the Fermi level, eV": {"r²SCAN": 31.13, "LAK": 31.2, "PBEsol": 31.17}}], "with_the_defect": [{"place": "3.5 Å into the electrode from the electrode's outer plane at interface 1", "new_bonds_angstrom": {"W31–O256": 2.04, "W42–O256": 2.17, "W43–O256": 1.96, "W46–O256": 1.96, "W47–O256": 2.32, "W69–O78": 2.47}, "broken_bonds_angstrom": {"W43–W46": 3.82}, "atoms_with_a_hole": [{"atom": "O256", "which": "added", "place": "3.5 Å into the electrode from the electrode's outer plane at interface 1", "bonds_angstrom": {"W43": 1.959, "W46": 1.961, "W31": 2.041, "W42": 2.169, "W47": 2.32}, "bader_charge": -1.32, "O 1s shift, eV": {"r²SCAN": 1.16, "LAK": 1.0, "PBEsol": 1.35}, "parts_of_PBEsol's_shift_eV": {"initial_state": 2.28, "final_state": -0.93}, "O 1s binding energy from the Fermi level, eV": {"r²SCAN": 532.22, "LAK": 532.03, "PBEsol": 532.51}}, {"atom": "W42", "which": "bonded to the added O", "place": "4.4 Å into the electrode from the electrode's outer plane at interface 1", "bonds_angstrom": {"O256": 2.169, "W33": 2.683, "W60": 2.707, "W30": 2.742, "W37": 2.803, "W38": 2.812, "W16": 2.838, "W45": 3.166, "W21": 3.196, "W25": 3.201, "W51": 3.215}, "bader_charge": 0.19, "W 4f shift, eV": {"r²SCAN": 0.27, "LAK": 0.29, "PBEsol": 0.25}, "parts_of_PBEsol's_shift_eV": {"initial_state": 0.36, "final_state": -0.11}, "W 4f₇/₂ binding energy from the Fermi level, eV": {"r²SCAN": 31.37, "LAK": 31.45, "PBEsol": 31.39}, "change_eV": {"r²SCAN": 0.28, "LAK": 0.3, "PBEsol": 0.26}, "parts_of_PBEsol's_change_eV": {"initial_state": 0.35, "final_state": -0.09}}, {"atom": "W31", "which": "bonded to the added O", "place": "4.4 Å into the electrode from the electrode's outer plane at interface 2", "bonds_angstrom": {"O256": 2.041, "W19": 2.712, "W37": 2.714, "W34": 2.716, "W32": 2.722, "W16": 2.745, "W49": 2.783, "W35": 3.112, "W18": 3.125, "W17": 3.167, "W48": 3.181}, "bader_charge": 0.28, "W 4f shift, eV": {"r²SCAN": 0.22, "LAK": 0.24, "PBEsol": 0.2}, "parts_of_PBEsol's_shift_eV": {"initial_state": 0.29, "final_state": -0.09}, "W 4f₇/₂ binding energy from the Fermi level, eV": {"r²SCAN": 31.32, "LAK": 31.4, "PBEsol": 31.34}, "change_eV": {"r²SCAN": 0.19, "LAK": 0.2, "PBEsol": 0.17}, "parts_of_PBEsol's_change_eV": {"initial_state": 0.25, "final_state": -0.08}}], "near_atoms_angstrom": {"O256": [0.0, 0.0, 0.0], "W43": [1.22, 1.04, -1.12], "W46": [-0.53, -0.93, 1.64], "W31": [-1.74, 0.23, -1.04], "W42": [0.79, -1.79, -0.93], "W47": [-0.19, 1.89, 1.33], "W55": [2.4, -0.11, 1.31], "W37": [-1.92, -2.48, -0.98], "W16": [-0.46, -0.76, -3.26], "W32": [-1.41, 2.93, -0.97], "W49": [-2.89, 1.22, 1.29], "W73": [1.19, 0.93, 3.35], "W60": [2.0, -2.81, 1.27], "W48": [-3.15, -1.47, 1.25], "W17": [-0.16, 1.93, -3.19], "W51": [-0.7, -3.5, 1.35], "W38": [3.52, -1.1, -1.01]}, "PBEsol's initial-state changes of the near atoms' lines, with no hole, eV": {"W43 4f": 0.08, "W46 4f": -0.01, "W31 4f": 0.25, "W42 4f": 0.35, "W47 4f": 0.29, "W55 4f": 0.04, "W37 4f": -0.01, "W16 4f": 0.0, "W32 4f": 0.02, "W49 4f": 0.0, "W73 4f": -0.02, "W60 4f": 0.04, "W48 4f": 0.01, "W17 4f": -0.01, "W51 4f": -0.02, "W38 4f": 0.02}}], "agreement_of_the_functionals_on_the_changes": {"margin": 0.1, "all methods": {"on_each_atom's_sign": {"agree": 2, "disagree": 0}, "on_each_pair's_order": {"agree": 0, "disagree": 0, "too_close_to_tell": 1}}, "LAK against r²SCAN": {"on_each_atom's_sign": {"agree": 2, "disagree": 0}, "on_each_pair's_order": {"agree": 0, "disagree": 0, "too_close_to_tell": 1}, "mean_difference": 0.015, "mean_absolute_difference_as_percent_of_the_mean_size": 6.4, "mean_absolute_difference_in_changes_between_atoms_as_percent_of_their_mean_size": null}, "PBEsol against r²SCAN": {"on_each_atom's_sign": {"agree": 2, "disagree": 0}, "on_each_pair's_order": {"agree": 0, "disagree": 0, "too_close_to_tell": 1}, "mean_difference": -0.02, "mean_absolute_difference_as_percent_of_the_mean_size": 8.5, "mean_absolute_difference_in_changes_between_atoms_as_percent_of_their_mean_size": null}}, "median minutes for one hole on 32 CPUs, with each functional starting from the last one's orbitals": {"PBEsol": 15.2, "r²SCAN": 10.0, "LAK": 15.9}, "run_times": ["single points of the ground state in VASP, in PBEsol, then r²SCAN, then LAK, 2 runs (255 to 256 atoms): 1,964 to 2,667 s each on 32 vCPUs (AMD EPYC).", "single points with a core hole in VASP, in PBEsol, then r²SCAN, then LAK, 9 runs (255 to 256 atoms): 1,901 to 4,179 s each on 32 vCPUs (AMD EPYC, Intel Xeon)."]}